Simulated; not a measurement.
{"film": "amorphous InGaZnO₄ of low density (5.24 g/cm³)", "defect": "an oxygen vacancy", "method": "Plane-wave PAW DFT in VASP 6.6.1, with the potentials In_d, Ga_d_GW, Zn, O and H, at 450 eV, in a periodic amorphous cell of about 72 metal atoms, made self-consistent at the one k-point (¼, ¼, ¼). Each run begins with a rough one in PBEsol, which in a charged cell gives a BRMIX warning, as it starts from neutral atoms. Every run is a single point at a structure that r²SCAN relaxed in our DFT code, in a cell that a learned potential had quenched. A defect's structure is a minimum from a search about one site. It needn't be the lowest there, nor its charge the stable one. The cell has one defect for about 100 O, and a uniform background cancels any charge. Its O are matched to the perfect film's by the least movement, which also names any vacant site, and a distance from the defect is from the nearest of that site and its H. The O K edge is the absorption of X-rays by one O's 1s electron, in the dipole approximation, as the mean of three polarisations. The cell is made self-consistent, without spin, with a whole 1s electron or half of one taken from that O and from the cell, in the meta-GGA r²SCAN or LAK. With that density held, the empty levels are found at four special k-points. A line's energy is its level, plus the cost in total energy of the whole hole in the same functional, plus one constant for each method, which puts crystalline ZnO's highest peak at 537.6 eV, the median of seven published spectra, which span 1.1 eV. Lines are Gaussians, 1 eV wide at half height, and there are no vibrations or excitations of a second electron. Everything is for 528 to 548 eV. The edge is where the cross-section first reaches 0.25 Mb, the mean energy is weighted by it, and a peak is a maximum that stands out by 3% of the highest. An initial-state shift is the depth of r²SCAN's 1s level with no hole, less the mean in the perfect cell. For that, the levels of the half of the atoms that lie furthest from the defect are aligned with the perfect cell's. The O is the hydroxyl's, or at a vacancy the one within 4 Å whose level the vacancy changes most, up or down. It's compared with the O at the same site of the perfect film. A film's spectrum would be the mean over all its O. The initial-state shifts aren't corrected for the charged defect's periodic images or background. In, Ga and Zn count as bonded to O within 2.65, 2.35 and 2.5 Å, and to H within 2.45, 2.2 and 2.25, and H to O within 1.3.", "film's_making": "The film is modelled by 8 cubic, periodic and stoichiometric cells of 168 atoms, with no surface and no hydrogen of their own. A learned potential cooled each from a melt, at 10 K/ps from 1,900 to 700 K, in a swollen box that it then released, which left it less dense, with wider voids. r²SCAN relaxed the cells to zero pressure, though a cube keeps a shear stress of about 1 GPa, and aged them: it put a vacancy (neutral, and +2) or a proton at each O, or a hydride beside each metal atom, relaxed, undid that and relaxed again, and kept any form that was over 0.04 eV lower with no O–O or metal–metal bond. A wider search can still find lower ones. A sputtered or ALD film isn't made so, and its structure may differ.", "known_errors": "At three sites in r²SCAN with a whole hole, a 3×3×3 mesh in place of the four k-points changed the cross-section by 1% on average, and moved the edge and peaks by at most 0.1 eV, though a faint peak can come or go. No larger cell was tried, and no second code has repeated a spectrum.", "lab_check": "Six measured peaks of crystalline β-Ga₂O₃, In₂O₃ and Mg(OH)₂ were compared with our nearest ones. On the scale that we had fixed beforehand, from the highest peaks of ZnO and MgO, r²SCAN's with a whole hole were 1.0 eV off on average, or 30% of the peaks' spacing, which misses our bar of 15%. That matched different peaks of MgO, so after seeing the spectra we set the scale here on ZnO alone. On it the miss is 0.5 eV (15%) with a whole hole in either functional, which is no fresh test. Half a hole does as well on the oxides, but gives no separate first peak in the hydroxide. The heights weren't checked, and we found no measured spectrum of a film like these or of a defect.", "series": "O K edges: oxygen vacancies in amorphous InGaZnO₄ of low density (5.24 g/cm³)", "cell": {"name": "cell 7, site 163", "atoms_with_no_defect": "In24 Ga24 Zn24 O96", "side_Å": 13.43, "film's_density_g/cm³": 5.24}, "charge": "+2", "metals_about_the_vacant_site_in_the_perfect_film": "InGaZn", "atoms_within_4_Å_of_the_defect_or_described_below,_by_their_numbers_in_this_cell,_xyz_in_Å": "the vacant site: 0.00 0.00 0.00; O 90: -0.53 0.62 1.44; Ga 43: 1.14 1.37 1.04; O 86: 2.21 0.62 -0.33; In 4: 1.52 -0.77 -1.68; Zn 48: -1.78 -1.29 -1.05; O 115: -0.27 -1.68 -2.12; O 113: -2.77 0.27 -0.40; Zn 61: -2.13 1.54 1.04; In 3: 0.25 -0.43 3.19; O 154: 1.89 0.68 2.56; O 138: 1.00 0.62 -3.16; O 92: 1.05 3.15 0.81; O 89: -1.89 -2.87 0.11; O 103: -1.60 3.18 -0.34; O 161: -2.08 0.55 -3.01; In 5: -2.53 2.10 -1.76; O 147: -0.50 -2.42 3.06", "about_this_form": ["The perfect film here is a lower form of the cell, to which the search for this defect led."], "O": "atom 86", "is": "the most changed O within 4 Å", "neighbours_(and_how_many_O_each_metal_has)": "Ga at 1.90 Å (4 O), Ga at 1.93 Å (5 O), In at 2.06 Å (4 O)", "from_the_defect_Å": 2.32, "in_the_perfect_film": "Ga at 1.82 Å (5 O), Ga at 1.89 Å (4 O), In at 2.09 Å (5 O)", "moved_from_there_Å": 0.32, "initial-state_shift_in_r²SCAN_eV": 0.51, "of_which_the_change_from_the_perfect_film_eV": 0.96, "absorption_in_the_perfect_film": {"cross-section_in_Mb_at_every_0.5_eV_from_528_eV": {"r²SCAN, whole hole": "0.00 0.00 0.00 0.00 0.00 0.00 0.02 0.06 0.14 0.24 0.37 0.51 0.63 0.76 0.82 0.81 0.76 0.74 0.90 1.16 1.29 1.16 0.96 0.84 0.70 0.59 0.51 0.45 0.38 0.33 0.33 0.35 0.34 0.32 0.30 0.30 0.31 0.33 0.34 0.33 0.32", "r²SCAN, half a hole": "0.00 0.00 0.00 0.00 0.01 0.02 0.05 0.10 0.16 0.24 0.36 0.46 0.55 0.63 0.71 0.73 0.67 0.67 0.85 1.09 1.23 1.34 1.39 1.26 1.08 0.90 0.76 0.64 0.51 0.46 0.47 0.47 0.43 0.39 0.36 0.36 0.39 0.40 0.39 0.37 0.37", "LAK, whole hole": "0.00 0.00 0.00 0.00 0.00 0.01 0.03 0.07 0.16 0.25 0.37 0.49 0.61 0.73 0.79 0.81 0.76 0.76 0.90 1.10 1.18 1.08 0.94 0.80 0.67 0.58 0.50 0.43 0.37 0.33 0.33 0.35 0.35 0.32 0.30 0.30 0.33 0.34 0.33 0.32 0.31"}, "peaks_in_eV_(and_Mb)": {"r²SCAN, whole hole": "535.0 (0.82), 538.0 (1.29)", "r²SCAN, half a hole": "535.3 (0.74), 538.9 (1.39)", "LAK, whole hole": "535.4 (0.81), 537.9 (1.18)"}, "edge_eV": {"r²SCAN, whole hole": 532.53, "r²SCAN, half a hole": 532.52, "LAK, whole hole": 532.51}, "mean_energy_eV": {"r²SCAN, whole hole": 538.88, "r²SCAN, half a hole": 539.34, "LAK, whole hole": 538.89}}, "absorption_with_the_defect": {"cross-section_in_Mb_at_every_0.5_eV_from_528_eV": {"r²SCAN, whole hole": "0.00 0.00 0.00 0.00 0.00 0.01 0.07 0.18 0.25 0.34 0.45 0.62 0.78 0.85 0.96 1.07 1.07 1.05 0.95 0.84 0.79 0.73 0.67 0.68 0.63 0.50 0.42 0.38 0.36 0.34 0.29 0.26 0.28 0.29 0.29 0.30 0.33 0.35 0.34 0.34 0.33", "r²SCAN, half a hole": "0.00 0.00 0.00 0.00 0.00 0.02 0.07 0.17 0.30 0.38 0.43 0.54 0.61 0.66 0.85 1.04 1.11 1.12 1.11 1.15 1.13 0.97 0.94 1.00 0.86 0.68 0.56 0.51 0.50 0.43 0.36 0.35 0.36 0.35 0.34 0.36 0.38 0.38 0.38 0.37 0.37", "LAK, whole hole": "0.00 0.00 0.00 0.00 0.00 0.02 0.11 0.21 0.26 0.34 0.47 0.64 0.74 0.81 0.94 1.00 1.04 1.06 0.94 0.82 0.77 0.68 0.62 0.65 0.59 0.48 0.41 0.36 0.35 0.33 0.29 0.27 0.28 0.29 0.29 0.31 0.34 0.34 0.34 0.33 0.34"}, "peaks_in_eV_(and_Mb)": {"r²SCAN, whole hole": "535.6 (1.07)", "r²SCAN, half a hole": "537.7 (1.16), 539.4 (1.00)", "LAK, whole hole": "536.3 (1.07)"}, "edge_eV": {"r²SCAN, whole hole": 531.97, "r²SCAN, half a hole": 531.8, "LAK, whole hole": 531.94}, "mean_energy_eV": {"r²SCAN, whole hole": 538.42, "r²SCAN, half a hole": 538.79, "LAK, whole hole": 538.4}}, "change_from_the_perfect_film_eV": {"edge": {"r²SCAN, whole hole": -0.56, "r²SCAN, half a hole": -0.73, "LAK, whole hole": -0.57}, "mean energy": {"r²SCAN, whole hole": -0.46, "r²SCAN, half a hole": -0.56, "LAK, whole hole": -0.49}}, "run_times": ["r²SCAN ground state, with core levels and field gradients, in VASP, 2 runs (167 to 168 atoms): 784 to 815 s each on 16 vCPUs (AMD EPYC).", "r²SCAN single point with a core hole, and its absorption at that density, in VASP, 2 runs (167 to 168 atoms): 2,265 to 2,535 s each on 16 vCPUs (Intel Xeon).", "r²SCAN single point with half a core hole, and its absorption at that density, in VASP, 2 runs (167 to 168 atoms): 1,645 to 2,477 s each on 16 vCPUs (AMD EPYC).", "LAK single point with a core hole, and its absorption at that density, in VASP, 2 runs (167 to 168 atoms): 2,698 to 3,366 s each on 16 vCPUs (AMD EPYC, Intel Xeon).", "LAK ground state, with core levels and field gradients, in VASP, 2 runs (167 to 168 atoms): 714 to 794 s each on 16 vCPUs (AMD EPYC, Intel Xeon)."]}